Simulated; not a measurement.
{"formula": "Sm2BiO2", "space_group": "I4/mmm", "property": "surface energy and work function", "of": {"face": "(0 0 1)", "termination": "half a plane of Bi, with Sm at 2.29 Å beneath it as cut"}, "method": {"name": "r²SCAN on a slab", "program": "our DFT code", "known_error": "In our r²SCAN tests, work functions were 0.2 eV too low on average and up to 0.7 (37 faces of 16 crystals), and five elements' mean surface energies within 21% of measurement; compounds' are untested."}, "notes": ["The surface stress is rough: in our test on one face of a metal, it went from 0.8 to 1.9 N/m with the mesh and the thickness.", "The cut leaves half of one plane on each side, and a face that ends in a whole plane can have very different values.", "The cut breaks 25.6 Sm–Bi (3.61 Å) bonds per nm², for the two new faces together.", "The slab is bare and stoichiometric. A learned potential (PET-OMat) chose its cut and starting positions, from which r²SCAN relaxed it. A reconstruction may have been missed, and no other thickness was tried.", "The values leave out spin–orbit coupling.", "The remaining notes are on the crystal's structure and ground state.", "Sm is calculated as trivalent, with its 4f electrons held in the core, so their moment and levels are left out. Its PAW file is pslibrary's, regenerated with an added f projector that was set by agreement with VASP.", "The ground state's values with spin–orbit coupling are our DFT code's without it, plus the changes that VASP finds in r²SCAN, since our DFT code can't add it with our PAW files that hold 4f electrons in the core."], "caution": "Some of these results are doubtful; see the notes after them.", "structure": {"cell": {"a": 3.95, "c": 13.775}, "sites": [["Sm", "4e", 0, 0, 0.3337], ["Bi", "2a", 0, 0, 0], ["O", "4d", 0, 0.5, 0.25]], "relaxed_in": "r²SCAN", "starting_structure": "a calculated one from the Materials Project", "slab": {"atoms": 20, "thickness_A": 13.8, "surface_cell": {"a": 3.95, "b": 7.9, "gamma": 90.0}}}, "values": {"surface_energy_J_per_m2": 1.03, "work_function_eV": 5.34, "tensile_surface_stress_averaged_over_directions_N_per_m": -0.3, "outer_atoms_move_out_from_slab_middle_A": {"Bi": -0.08}}, "ground_state": {"method": "r²SCAN", "program": "our DFT code", "energy_above_hull_meV_per_atom": 0, "magnetic_order_without_4f_moments": "none"}, "notes_on_the_results": {"notes": ["The final run, on a finer mesh than the relaxation's, leaves forces of up to 0.08 eV/Å, so the moves are rough.", "Another cut of this face gives 1.29 J/m², as the mean of its two sides."]}, "run_times": {"this_property": ["The learned potential PET-OMat, first guess at the structure, which DFT may not use (5 atoms): 10 s on 4 vCPUs (AMD EPYC).", "The learned potential PET-OMat, screening and relaxations of candidate slabs, 3 runs (at most 112 atoms): from 32 s (1 face) to 3.3 min (12 faces) on 16 vCPUs (AMD EPYC), summing to 4.4 min.", "Our DFT code, r²SCAN relaxation in a fixed cell (25 atoms, 40 k-points, cell with vacuum, 6 steps): 4.9 min on 4 vCPUs (Intel Xeon Platinum 8488C).", "Our DFT code, r²SCAN relaxation in a fixed cell, 3 runs (cell with vacuum, 5 steps): from 12 s (20 atoms, 50 k-points) to 60 s (40 atoms, 25 k-points) on 16 vCPUs, summing to 1.7 min.", "Our DFT code, r²SCAN single point, 5 runs: from 94 s (5 atoms, 1,848 k-points) to 4.8 min (25 atoms, 84 k-points, cell with vacuum) on 4 vCPUs (Intel Xeon), summing to 13 min.", "Our DFT code, r²SCAN single point, 2 runs (cell with vacuum): 47 s (20 atoms, 98 k-points) and 78 s (40 atoms, 56 k-points) on 16 vCPUs (Intel Xeon).", "Together these used 3.4 vCPU-hours.", "These runs were for 4 cuts of its faces together."]}}